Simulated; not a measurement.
{"material": "amorphous Si₆₁Al₃₉ oxynitride with 42% N", "nominal_atomic_percent": {"Al": 15.65, "N": 25.14, "O": 34.72, "Si": 24.48}, "how_its_cells_were_made": "The learned potential PET-MAD-S 1.6 cooled 6 melts of about 100 atoms (starting temperature 3900 to 4200 K) at 85 to 93 K/ps, with its pressure corrected to DFT's, to 45% of their starting temperature, and then to 300 K in a few ps. VASP, in r²SCAN+rVV10 without spin, then relaxed each glass's atoms and volume at 0 K. Springs kept the hot anions from pairing. So fast a quench leaves more disorder than a real glass has, and the composition may really crystallise or unmix.", "cells": 6, "density": {"method": "The volume that VASP's r²SCAN+rVV10 gave after the learned potential's quench.", "known_error": "It was 4% from the measured density (root mean square) in 45 oxide glasses and dense films.", "g_per_cm3": 2.88}, "thermal_conductivity": {"method": "Calculated by the harmonic theory of Allen and Feldman, in r²SCAN+rVV10 without spin, by our plane-wave PAW DFT code. That relaxed each cell's atoms again at its volume, to 0.003 eV/Å, and found its force constants by perturbation theory, at 500 eV and Γ. They were interpolated to 4×4×4 wavevectors, with the long-ranged forces of the Born charges. A mode's diffusivity sums its couplings to the others by the heat flux, and we gave that sum's delta function a Gaussian's standard deviation of 1.6 to 1.7 meV, which is four spacings of the lower half of the modes. The modes have Bose–Einstein statistics, and the structure is frozen at every temperature. Anharmonicity, the long free paths of sound waves, any electrons' heat and a film's interfaces are left out.", "known_error": "It usually reads low, and it failed its check on films. For about 55 bulk oxide glasses at room temperature, it gave a median 0.8 of the measured value, and 0.65 to 1.1 for eight in ten. About a quarter of those were measured as diffusivities, which we multiplied by our own heat capacities. For 19 oxide and nitride films the median was 0.8 too, but that range was 0.5 to 1.6, and it predicted the changes between one laboratory's films no better than assuming none. In–Zn and In–Ga–Zn oxides read 0.45 to 0.75, and no oxide of Hf or Zr could be checked. Other temperatures are nearly unchecked, and the cold values can be much lower still, as Si₃N₄'s was at 100 K.", "numerical_tests": "In tests on three to fourteen oxide cells each, other k-points, a higher cutoff or HSE06 moved the value at 300 K by under 2%. Twice the atoms moved Al₂O₃'s by 2%, and SiO₂'s by −1 ± 8%. VASP's force constants, with our own sum, agreed within 3% in two cells.", "cautions": ["Some of these results are doubtful; see the notes after them."], "at_300_k_w_per_m_k": 1.22, "its_standard_error_over_the_cells": 0.03, "by_cell_at_300_k_w_per_m_k": {"1": 1.3, "2": 1.19, "3": 1.16, "4": 1.32, "5": 1.18, "6": 1.19}, "thermal_diffusivity_at_300_k_mm2_per_s": 0.578, "by_temperature_w_per_m_k": {"100 K": 0.483, "150 K": 0.753, "200 K": 0.957, "250 K": 1.11, "300 K": 1.22, "400 K": 1.38, "500 K": 1.47, "600 K": 1.53}, "notes_on_the_results": {"cautions": ["In cells 4, 5 and 6, halving or doubling the Gaussian changes the value at 100 K by 11 to 12%."]}}, "minimum_thermal_conductivity": {"method": "Cahill and Pohl's formula, for comparison, with the speeds of sound from Voigt's averages of VASP's r²SCAN+rVV10 elastic constants. For those a learned potential proposed how the ions follow a strain.", "known_error": "For about 75 oxides and nitrides, the value at 300 K was a median 1.0 times the measured one, and 0.7 to 1.6 for eight in ten. Such cells' Young's moduli average about a fifth under the measured ones, so the speeds are probably a tenth low.", "longitudinal_and_transverse_speeds_km_per_s": [8.33, 4.74], "at_300_k_w_per_m_k": 1.4, "at_high_temperature_w_per_m_k": 1.9}, "thermodynamics": {"method": "Our harmonic sums over the same r²SCAN+rVV10 modes of our DFT code, at constant volume.", "known_error": "They weren't checked against measurements. They leave out anharmonicity, expansion, the glass transition and the configurational entropy.", "heat_capacity_j_per_g_k": {"100 K": 0.209, "150 K": 0.369, "200 K": 0.511, "250 K": 0.633, "300 K": 0.734, "400 K": 0.883, "500 K": 0.98, "600 K": 1.04}, "vibrational_entropy_at_300_k_j_per_k_and_mole_of_atoms": 12.1, "zero_point_energy_mev_per_atom": 102.0}, "vibrations": {"method": "Our sums over the same harmonic r²SCAN+rVV10 modes and Allen–Feldman diffusivities of our DFT code, with the cells pooled. A participation ratio is 1 where all atoms share a mode's energy equally.", "known_error": "They weren't checked against measurements. In four cells of various glasses, VASP's wavenumbers agreed within about 5 cm⁻¹ (root mean square). So small a cell describes the lowest band poorly, and overstates a localised mode's participation ratio.", "columns": ["per cent of the modes", "their mean diffusivity in mm²/s", "per cent of the conductivity at 300 K", "their mean participation ratio at Γ", "per cent of the infrared intensity at Γ, by the Born charges of every cell"], "by_wavenumber_per_cm": {"0 to 100": [2.1, 1.501, 8.9, 0.35, 0.2], "100 to 200": [10.0, 0.801, 22.2, 0.45, 1.1], "200 to 300": [13.0, 0.682, 22.9, 0.46, 2.0], "300 to 400": [13.7, 0.603, 19.1, 0.48, 5.3], "400 to 500": [11.5, 0.481, 11.1, 0.47, 7.6], "500 to 600": [9.2, 0.412, 6.4, 0.41, 7.9], "600 to 700": [8.7, 0.344, 4.1, 0.35, 9.8], "700 to 800": [8.2, 0.247, 2.2, 0.28, 13.4], "800 to 900": [6.7, 0.202, 1.2, 0.19, 16.7], "900 to 1000": [6.8, 0.194, 0.9, 0.16, 16.9], "1000 to 1100": [6.3, 0.241, 0.7, 0.16, 12.4], "1100 to 1200": [3.2, 0.222, 0.3, 0.09, 5.4], "1200 to 1300": [0.8, 0.097, 0.0, 0.04, 1.4]}}, "dielectric_response": {"method": "Perturbation theory in r²SCAN+rVV10 by our DFT code, on a shifted 2×2×2 mesh, with the ions' part from the harmonic modes at Γ. One soft mode can dominate that part in a cell, so these are medians over every cell.", "known_error": "These weren't themselves checked against measurements. In 356 oxide cells both constants were a median 2% above those of a method in VASP, whose static constant erred by about 25% against measured oxides. That one was 1.6 to 1.8 times too high for five of nine films with much La or Zr, and only 0.4 to 0.6 of the four highest measured constants, those of Nb₂O₅, SrTa₂O₆, LaLuO₃ and a bismuth borate.", "electronic_dielectric_constant": 3.18, "static_dielectric_constant": 7.53, "mean_born_charges_e": {"Al": 2.75, "N": -2.22, "O": -1.89, "Si": 3.21}}, "run_times": ["r²SCAN+rVV10 relaxation, perturbation theory with a field and Allen–Feldman sums in our DFT code, 6 runs (97 to 102 atoms): 314 to 414 s each on 16 vCPUs (AMD EPYC)."]}